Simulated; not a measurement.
{"formula": "EuFeOSe", "space_group": "Cmc2_1", "property": "relaxed structure and formation energy", "method": {"name": "r²SCAN", "program": "dft", "known_error": "On compounds other than oxides and halides in our tests, it missed measured formation enthalpies by 0.06 eV per atom and volumes by 1.6% on average. Its competing phases and elements may have used any of our builds. Put on one zero, their energies agreed within 0.13 meV per atom in nine of ten, but about one magnetic run in fifty ended in another state."}, "notes": ["A learned potential took the relaxation's first steps, and DFT finished it. No distortion of lower symmetry was looked for, except any that an order of spins or orbitals brings, so the crystal may be unstable against one.", "The hull is built from a list of measured and predicted phases of these elements, in the same method. Most of those were relaxed by a learned potential and then loosely by DFT, which in a few left the potential's cell as it was.", "In our tests the cohesive energies of 22 transition metals missed by 0.4 eV per atom on average, and a compound carries its elements' errors in proportion.", "r²SCAN can make the volume of a compound of divalent Eu 5% too small.", "Its gap is called direct or indirect in the zone of the magnetic cell, which is twice as large as the crystal's primitive cell and folds its bands. r²SCAN puts europium's filled 4f states too high, so the real gap may be much wider than r²SCAN's.", "r²SCAN can choose the wrong magnetic order, or give one to a crystal that really has none.", "r²SCAN puts the magnetic metals Cr, Fe and Co too low in energy beside many of their compounds, so this crystal's energy above the hull may be too high."], "values": {"formation_energy_eV_per_atom": -1.824, "energy_above_hull_meV_per_atom": 58, "cohesive_energy_eV_per_atom": 4.88, "band_gap_eV": 0.28, "gap_is_direct": false, "least_direct_gap_eV": 0.35, "density_g_per_cm3": 6.27, "volume_Å3_per_atom": 20.03, "magnetic_order": "antiferromagnetic", "kind_of_order_is_decided_in_this_method": true, "net_moment_μB_per_formula_unit": 0.0, "dimensions_of_bonding": 3, "is_polar": true, "nearest_neighbours_Å": {"Fe–O": 1.9, "Eu–O": 2.41, "Fe–Se": 2.56}, "neighbours": {"Eu": "2 O at 2.41 Å (115° apart) and 4 Se (1 at 3.02, 1 at 3.03 and 2 at 3.13 Å) [EuO₂Se₄ octahedron, angles 80 to 115°]", "Fe": "2 O at 1.90 and 1.91 Å (132° apart) and 2 Se at 2.56 Å [FeO₂Se₂ tetrahedron, angles 104 to 132°]", "O": "2 Fe at 1.90 and 1.91 Å (120° apart) and 2 Eu at 2.41 Å", "Se": "2 Fe at 2.56 Å (105° apart) and 4 Eu (1 at 3.02, 1 at 3.03 and 2 at 3.13 Å)"}, "shortest_distances_of_other_pairs_Å": {"Fe–Fe": 3.3, "Eu–Fe": 3.37}, "lowest_mixture_of_other_formulas": [{"formula": "EuSe", "space_group": "Fm-3m", "share_of_atoms": 0.5, "formation_energy_eV_per_atom": -2.331, "structure_is_from": "the Materials Project"}, {"formula": "Fe3O4", "space_group": "Fd-3m", "share_of_atoms": 0.438, "formation_energy_eV_per_atom": -1.639, "structure_is_from": "the Materials Project"}, {"formula": "Fe", "share_of_atoms": 0.062}], "energy_above_that_mixture_meV_per_atom": 58}, "structure": {"cell": {"a": 4.06, "b": 13.056, "c": 6.047}, "sites": [["Eu", "4a", 0, 0.1616, 0], ["Fe", "4a", 0, 0.4489, 0.1239], ["O", "4a", 0, 0.4334, 0.4377], ["Se", "4a", 0, 0.1554, 0.4996]], "relaxed_in": "r²SCAN", "before_relaxation": {"source": "a calculated one from the Open Quantum Materials Database", "space_group": "Cmc2_1", "cell": {"a": 3.986, "b": 13.288, "c": 6.086}, "sites": [["Eu", "4a", 0, 0.1659, 0], ["Fe", "4a", 0, 0.4544, 0.1334], ["O", "4a", 0, 0.4255, 0.4503], ["Se", "4a", 0, 0.1524, 0.4955]]}}, "notes_on_the_results": {"notes": ["Through its 2 O and 4 Se, Eu shares edges with 6 Eu and 3 Fe, and corners with 2 Eu (Eu–Se–Eu 177°) and 6 Fe. Through its 2 O and 2 Se, Fe shares edges with 3 Eu, and corners with 6 Eu and 4 Fe (Fe–O/Se–Fe 105 to 120°).", "The formation energy is relative to distorted bcc Eu (antiferromagnetic in r²SCAN), ferromagnetic bcc Fe, O₂ molecules and trigonal Se.", "Another structure of this formula, one built by analogy with a form of EuCuOSe, in space group P4/nmm, lies 7 meV per atom below the crystal. That structure has a formation energy of −1.832 eV per atom and 17.8 Å³ per atom, and is listed with 8 atoms in its primitive cell. On its own mesh of k-points, that structure's gap is zero in r²SCAN (a full calculation may find another magnetic order, and a gap that differs by about 1 eV).", "The relaxed crystal is itself among the listed phases, one from OQMD."]}, "run_times": {"relaxation_and_ground_state": ["The learned potential PET-OMat, first guess at the structure, which DFT may not use (8 atoms): 13 s on 4 vCPUs (AMD EPYC).", "r²SCAN single point, 3 runs (8 atoms, spin-polarised): from 33 s (60 k-points) to 55 s (320 k-points, light settings) on 4 vCPUs (Intel Xeon), summing to 2.3 min.", "r²SCAN single point, 17 runs (spin-polarised): from 16 s (16 atoms, 160 k-points, light settings) to 52 s (16 atoms, 210 k-points, light settings) on 16 vCPUs (Intel Xeon), summing to 8.3 min.", "r²SCAN relaxation, 4 runs (spin-polarised, 6 steps): from 27 s (8 atoms, 144 k-points) to 47 s (8 atoms, 240 k-points) on 16 vCPUs (Intel Xeon), summing to 2.3 min.", "r²SCAN single point with band energies, 3 runs (16 atoms, 120 k-points, spin-polarised): from 23 s (bands at 27 k-points) to 92 s (bands at 100 k-points) on 16 vCPUs, summing to 2.4 min.", "Together these used 3.6 vCPU-hours."]}}